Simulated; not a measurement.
{"formula": "Ag3VO4", "space_group": "C2/c", "property": "an insulator's quasiparticle gap, with spin–orbit coupling", "method": {"name": "G₀W₀ with spin–orbit coupling, starting from the crystal as relaxed in r²SCAN", "program": "dft", "run_in": "G₀W₀ with spin–orbit coupling", "as_run": ["G₀W₀ from r²SCAN, by the DFT code, on the structure that r²SCAN relaxed in the DFT code, with the screening's full dependence on frequency and without phonons. Each band edge is then moved as spin–orbit coupling moves it in r²SCAN."], "by_quantity": ["band gap, least direct gap: G₀W₀ from r²SCAN, plus r²SCAN's shift by spin–orbit coupling"], "in_general": "One step of many-body perturbation theory corrects the band edges, usually r²SCAN's. With elements beyond Ni, each then moves as spin–orbit coupling moves it in r²SCAN. Excitons and phonons are left out. On 23 heavy-atom crystals it missed measured gaps by 0.2 eV on average and 0.9 at worst, mostly too wide. Beyond those, CsF's was 0.8 too narrow. Those tests extrapolated the basis, where this calculation takes the DFT code's correction for it, and their errors needn't hold where compact d or f levels form a band edge. The DFT code calculates the quasiparticle levels, and r²SCAN's with and without the coupling. Our own scripts extrapolate the first in k-points, apply the DFT code's correction for the incomplete basis, interpolate them onto the crystal's denser bands, and add the coupling's effect.", "caveats": ["No parameter was fitted to measurement, but r²SCAN is G₀W₀'s usual start here because it came nearest to measured gaps in tests, which may have included this crystal."]}, "notes": ["G₀W₀ from r²SCAN, by the DFT code, on the structure that r²SCAN relaxed in the DFT code, with the screening's full dependence on frequency and without phonons. Each band edge is then moved as spin–orbit coupling moves it in r²SCAN."], "caution": "Some of these results are doubtful; see the notes after them.", "values": {"band_gap_by_G₀W₀_plus_r²SCAN's_shift_by_spin–orbit_coupling_in_eV": 2.18, "least_direct_gap_by_G₀W₀_plus_r²SCAN's_shift_by_spin–orbit_coupling_in_eV": 2.58, "excess_of_the_least_direct_gap_over_the_band_gap_by_G₀W₀_plus_r²SCAN's_shift_by_spin–orbit_coupling_in_eV": 0.4}, "structure": {"cell": {"a": 10.083, "b": 4.986, "c": 10.202, "beta": 115.64}, "sites": [["Ag", "4a", 0, 0, 0], ["Ag", "8f", 0.2378, 0.4528, 0.0945], ["V", "4e", 0, 0.5358, 0.25], ["O", "8f", 0.0931, 0.3329, 0.3979], ["O", "8f", 0.1207, 0.2653, 0.7127]], "relaxed_in": "r²SCAN", "starting_structure": "a measured one from the Crystallography Open Database"}, "notes_on_the_results": {"notes": ["Band gap in G₀W₀, with spin–orbit coupling: 2.18 eV, indirect, from a point near k = (0, 0.59, 0) to Γ. The least direct gap is 2.58 eV, at a point near k = (0, 0.3, 0). Here k is in the reciprocal axes of the conventional cell. Without the coupling the band gap is 2.19 eV. The steps and the error that follow are of that gap.", "In r²SCAN, G₀W₀'s two edge states lie 1.17 eV apart. With bare exact exchange in place of r²SCAN's exchange and correlation they would lie 8.5 eV apart, so screening takes back 6.3 eV. The quasiparticles' weights Z are 0.73 at the top and 0.77 at the bottom.", "Convergence: 32 k-points, with the screening and the empty bands cut off at 100 eV, give an unconverged 1.82 eV between the final edge states. Extrapolating the mesh, from 15 and 32 points, changes that by 0.00 eV. The DFT code's own correction for the incomplete basis, taken from two further runs on that finer mesh, one without it and one with it and with the program's own choice of bands and screening cutoff, changes those states' separation by +0.36 eV. An edge lies between the mesh's points, where the correction is interpolated. The numerical error is about ±0.25 eV, mostly from the basis. That error's share from the basis isn't measured for this crystal, but is taken as 40% of the correction, and at least 0.25 eV.", "The compact d levels of Ag and V converge very slowly with the basis in GW, so where they form a band edge, the gap rests on the DFT code's correction for that basis, and may be off by a few tenths of an eV. But its accuracy isn't established for V, where the error may be larger."], "on_the_method": {"caveats": ["The compact d levels of Ag and V converge very slowly with the basis in GW, so where they form a band edge, the gap rests on the DFT code's correction for that basis, and may be off by a few tenths of an eV. But its accuracy isn't established for V, where the error may be larger.", "An edge lies between the mesh's points, where the correction is interpolated. The numerical error is about ±0.25 eV, mostly from the basis. That error's share from the basis isn't measured for this crystal, but is taken as 40% of the correction, and at least 0.25 eV."], "uncertainty_of_the_calculation": {"band gap": "0.25 eV"}}}, "run_times": {"this_calculation": ["G₀W₀@r²SCAN quasiparticle energies with their ground state (16 atoms, 15 k-points, 619 bands, 100 eV screening cutoff): 31 s on 4 vCPUs (Intel Xeon).", "G₀W₀@r²SCAN quasiparticle energies with their ground state (16 atoms, 32 k-points, 619 bands, 100 eV screening cutoff): 23 s on 16 vCPUs (Intel Xeon).", "G₀W₀@r²SCAN quasiparticle energies without the basis correction, with their ground state (16 atoms, 32 k-points, 619 bands, 100 eV screening cutoff): 78 s on 16 vCPUs (Intel Xeon).", "G₀W₀@r²SCAN quasiparticle energies with the basis correction, with their ground state (16 atoms, 32 k-points, 424 bands, 100 eV screening cutoff): 67 s on 16 vCPUs (Intel Xeon).", "r²SCAN single point with band energies, 2 runs (16 atoms, 50 k-points): 12 s (bands at 11 k-points) and 15 s (bands at 3 k-points) on 4 vCPUs (Intel Xeon).", "r²SCAN+SOC single point with band energies (16 atoms, 50 k-points, with a search for the band edges over many further k-points): 37 s on 16 vCPUs (Intel Xeon).", "Together these used 59 vCPU-minutes."]}}